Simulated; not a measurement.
{"formula": "Cd2GeO4", "space_group": "Pnma", "property": "relaxed structure and ground state", "method": {"name": "rVV10", "program": "VASP 6.6.1", "in_general": "The crystal is relaxed with density functional theory in VASP, a plane-wave PAW code, using rVV10, a nonlocal van der Waals functional, with spin. DFT starts from a learned potential's guess (PET-MAD or PET-OMat) where that lies near the starting structure, and from the starting structure too where the guess goes far. A few collinear magnetic orders are tried wherever a moment survives, and the relaxation keeps the starting symmetry unless such an order lowers it. All this is at 0 K, for perfectly ordered crystals, without zero-point energy, spin–orbit coupling or a Hubbard U. VASP gives the energies, forces and stresses, and our own optimiser moves the atoms and the cell, with the stress corrected for the finite cutoff."}, "values": {"volume_Å3_per_atom": 14.34, "density_g_per_cm3": 5.98, "formation_energy_eV_per_atom": -1.488, "band_gap_eV": 0.85, "least_direct_gap_eV": 0.85, "magnetic_order": "none"}, "structure": {"cell": {"a": 11.317, "b": 6.689, "c": 5.306}, "sites": [["Cd", "4a", 0, 0, 0], ["Cd", "4c", 0.2185, 0.25, 0.4874], ["Ge", "4c", 0.4007, 0.25, 0.9346], ["O", "4c", 0.0474, 0.25, 0.7115], ["O", "4c", 0.403, 0.25, 0.2695], ["O", "8d", 0.1662, 0.538, 0.278]], "relaxed_in": "rVV10", "starting_structure": "a measured one from the Crystallography Open Database", "before_relaxation": {"space_group": "Pnma", "cell": {"a": 11.12, "b": 6.57, "c": 5.19}, "sites": [["Cd", "4a", 0, 0, 0], ["Cd", "4c", 0.221, 0.25, 0.478], ["Ge", "4c", 0.4, 0.25, 0.93], ["O", "4c", 0.041, 0.25, 0.706], ["O", "4c", 0.4, 0.25, 0.254], ["O", "8d", 0.164, 0.528, 0.276]]}}, "measured": ["Measured at an unlisted temperature: a = 11.120 Å, b = 6.570 Å and c = 5.190 Å (Kristallografiya 17, 217, 1972; COD 1525661). The relaxed volume is 5.9% larger. In the measured cell, the relaxed fractional coordinates put every atom within 0.09 Å of its measured place."], "notes_on_the_results": {"notes": ["Relaxed Cd₂GeO₄: space group Pnma, 28 atoms in the primitive cell, 14.34 Å³ per atom, 5.98 g/cm³", "Neighbours: Cd1 has 6 O (2 at 2.33, 2 at 2.34 and 2 at 2.40 Å) [CdO₆ octahedron, angles 73 to 107°]. Cd2 has 6 O at 2.27 to 2.47 Å [CdO₆ octahedron, angles 70 to 114°]. Ge has 4 O (1 at 1.78, 2 at 1.81 and 1 at 1.83 Å) [GeO₄ tetrahedron, angles 101 to 118°]. O1 has 1 Ge at 1.83 Å and 3 Cd (1 at 2.27 and 2 at 2.33 Å). O2 has 1 Ge at 1.78 Å and 3 Cd (2 at 2.34 and 1 at 2.39 Å). O3 has 1 Ge at 1.81 Å and 3 Cd (1 at 2.30, 1 at 2.40 and 1 at 2.47 Å). The shortest Cd–Ge distance is 3.06 Å and Cd–Cd 3.34 Å.", "Formation energy: −1.488 eV per atom, from hcp Cd (space group P6_3/mmc), Ge (space group Fd-3m) and O₂ molecules.", "Magnetism: no moments survive from a start with parallel spins.", "Band gap (rVV10): 0.85 eV, direct, at Γ."]}, "run_times": {"this_calculation": ["The learned potential PET-MAD, first guess at the structure, which DFT may not use (28 atoms): 11 s on 4 vCPUs (AMD EPYC).", "VASP, rVV10 single point, 3 runs (28 atoms): from 2.4 min (48 k-points) to 6.0 min (18 k-points, spin-polarised, light settings) on 32 vCPUs, summing to 12 min.", "The learned potential PET-OMat, finite-difference Hessian to precondition DFT's relaxation (28 atoms): 15 s on 4 vCPUs (AMD EPYC).", "VASP, rVV10 relaxation (28 atoms, 24 k-points, 3 steps): 4.6 min on 32 vCPUs (Intel Xeon).", "VASP, rVV10 single point with band energies (28 atoms, 48 k-points, bands at 98 k-points): 8.4 min on 32 vCPUs (AMD EPYC).", "Together these used 14 vCPU-hours."]}}